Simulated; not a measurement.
{"formula": "AgAsSe2", "space_group": "P4mm", "property": "electric field gradients and quadrupole couplings", "method": {"name": "r²SCAN", "program": "dft", "known_error": "In our tests on 74 crystals, 83 quadrupole couplings of various elements lay typically 10% from the measured ones, and within 25% four times in five, though small ones can be far off."}, "notes": ["The gradients are for atoms at rest. Vzz is the tensor's principal value of largest size. A coupling is the size of eQVzz/h, for the isotope's tabulated quadrupole moment Q (Stone, IAEA, INDC(NDS)-0833, 2021). A site's number counts its element's sites in the structure's order.", "The remaining notes are on the crystal's structure and ground state.", "r²SCAN puts Cu's and Ag's filled d levels too high, so such a compound's gap is typically 0.6 to 1.1 eV too narrow, and can close."], "caution": "Some of these results are doubtful; see the notes after them.", "values": {"sites": {"Ag": {"Vzz_1e21_V_per_m2": -0.93, "asymmetry": 0.0}, "As": {"Vzz_1e21_V_per_m2": -9.21, "asymmetry": 0.0, "Vzz_axis": "along c (towards a neighbouring Se)", "isotope": "75As", "quadrupole_coupling_size_MHz": 69.2, "highest_NQR_line_MHz": 34.6}, "Se1": {"Vzz_1e21_V_per_m2": -24.8, "asymmetry": 0.0}, "Se2": {"Vzz_1e21_V_per_m2": 29.4, "asymmetry": 0.0}}}, "structure": {"cell": {"a": 3.843, "c": 6.132}, "sites": [["Ag", "1a", 0, 0, 0], ["As", "1b", 0.5, 0.5, 0.4937], ["Se", "1a", 0, 0, 0.5668], ["Se", "1b", 0.5, 0.5, 0.1118]], "relaxed_in": "r²SCAN", "starting_structure": "a calculated one from the Alexandria database"}, "ground_state": {"method": "r²SCAN", "program": "dft", "energy_above_hull_meV_per_atom": 43, "magnetic_order": "none"}, "notes_on_the_results": {"notes": ["By Löwdin's projections, As's p orbital along the axis of Vzz holds 0.96 electrons, and the two across it 0.95 each on average. These counts move charge from anions to cations, so they compare only between sites with like neighbours, and to about 0.03 electron. In our tests an imbalance of under 0.2 electron followed the gradient poorly.", "At Ag, Se1 and Se2, a coarser mesh of k-points may change the gradient by up to a quarter, or by 0.04 × 10²¹ V/m² where it is small.", "The remaining notes are on the crystal's structure and ground state.", "The crystal lies 43 meV per atom above another structure of this formula, one built by analogy with a form of AgAsS₂, in space group R-3."]}, "run_times": {"this_property": ["r²SCAN single point with electric field gradients (4 atoms, 11,250 k-points): 24 s on 16 vCPUs (AMD EPYC).", "r²SCAN single point with electric field gradients (4 atoms, 4,356 k-points): 42 s on 4 vCPUs (AMD EPYC).", "r²SCAN single point (4 atoms, 2,268 k-points): 35 s on 4 vCPUs (AMD EPYC).", "Together these used 12 vCPU-minutes."]}}